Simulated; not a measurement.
{"formula": "Cs3NaAg2H6", "space_group": "P-3m1", "property": "electric field gradients and quadrupole couplings", "method": {"name": "r²SCAN", "program": "dft", "known_error": "In our tests on 74 crystals, 83 quadrupole couplings of various elements lay typically 10% from the measured ones, and within 25% four times in five, though small ones can be far off."}, "notes": ["The gradients are for atoms at rest. Vzz is the tensor's principal value of largest size. A coupling is the size of eQVzz/h, for the isotope's tabulated quadrupole moment Q (Stone, IAEA, INDC(NDS)-0833, 2021). A site's number counts its element's sites in the structure's order.", "Our tests had no ²H.", "The remaining notes are on the crystal's structure and ground state.", "The gap in r²SCAN is typically 20 to 30% too narrow, by our tests."], "structure": {"cell": {"a": 6.533, "c": 7.703}, "sites": [["Cs", "1a", 0, 0, 0], ["Cs", "2d", "1/3", "2/3", 0.2882], ["Na", "1b", 0, 0, 0.5], ["Ag", "2d", "1/3", "2/3", 0.713], ["H", "6i", 0.1753, 0.8247, 0.7024]], "relaxed_in": "r²SCAN", "starting_structure": "a calculated one from the Alexandria database"}, "values": {"sites": {"Cs1": {"Vzz_1e21_V_per_m2": -10.6, "asymmetry": 0.0, "isotope": "133Cs", "quadrupole_coupling_size_MHz": 0.877, "highest_NQR_line_MHz": 0.188}, "Cs2": {"Vzz_1e21_V_per_m2": 14.2, "asymmetry": 0.0, "isotope": "133Cs", "quadrupole_coupling_size_MHz": 1.18, "highest_NQR_line_MHz": 0.252}, "Na": {"Vzz_1e21_V_per_m2": -0.018, "asymmetry": 0.0, "Vzz_axis": "along c", "isotope": "23Na", "quadrupole_coupling_size_MHz": 0.045, "highest_NQR_line_MHz": 0.022}, "Ag": {"Vzz_1e21_V_per_m2": 35.0, "asymmetry": 0.0}, "H": {"Vzz_1e21_V_per_m2": 0.57, "asymmetry": 0.13, "isotope": "2H", "quadrupole_coupling_size_MHz": 0.04, "highest_NQR_line_MHz": 0.031}}}, "ground_state": {"method": "r²SCAN", "program": "dft", "energy_above_hull_meV_per_atom": 29, "magnetic_order": "none"}, "run_times": {"this_property": ["r²SCAN single point with electric field gradients (12 atoms, 144 k-points): 15 s on 4 vCPUs (Intel Xeon)."]}}